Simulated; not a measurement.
{"material": "amorphous SiO₂/largely crystalline HfO₂ with an oxide layer of 50% Ga and 50% Tc", "family": "dipole layers between amorphous silica and largely crystalline hafnia", "design": {"dopant": "Ga", "codopant": "Tc", "share": 50}, "added_cations_1e14_per_cm2": {"Ga": 3.63, "Tc": 3.63}, "method": "Learned potentials made this structure. NEP89 quenched the two films, and PET-MAD relaxed them, and then, with every mass set to 25 u, melted the middle of the stack at 5000 K, held it at 3200 K for 4.5 ps, cooled it to 1400 K in 9 ps and then to 100 K, and relaxed it. r²SCAN at 500 eV (PAW, Γ point, dipole correction) then relaxed it for up to 12 steps, towards 0.12 eV/Å. Atoms tagged 0 stayed where the potentials put them, and those tagged 2 moved as one body. The undoped stacks' and crystalline oxides' values were calculated beforehand in the DFT code, with the same PAW files. A threshold shift is the vacuum step of a blank, which is the same stack with a layer of HfO₂, less this stack's. In trials with Tc alone, no chain of bonds joined the silica to the hafnia in 8 of 11 cells. The shift of such a cell is that of two separate faces with the oxide between them, and not of a bonded gate stack.", "check_against_measurements": "This method missed its check: for six elements, differences between mean shifts were 0.32 V off, where 0.25 was allowed and predicting no change gives 0.44. That supports a large change's direction, and not its size. The other quantities are unchecked. No measured shift was compared for Ga. No measured shift was compared for Tc.", "limits": "There is no silicon channel, gate metal or fixed charge, and the layer was put at the interface by hand. The potentials have no explicit long-range electrostatics. PET-MAD's energies favour large dipoles more than r²SCAN's do, so it probably exaggerates differences between layers. The slab's free faces can set its gap. The melt's height is fixed by an assumed volume for each oxide, which the added thickness mostly repeats.", "note": "This is one small glass. Its step scatters from glass to glass by 0.6 to 1.2 V, depending on the layer, so only the mean of many is a prediction. A state's shares are as the DFT code divides it among the atoms, and another division would give other shares.", "zero_of_the_shifts": "The blank only adds HfO₂ to HfO₂, which should shift nothing, yet its vacuum step lies 0.26 ± 0.05 V from that of the stack with no layer, for an unknown cause. So the zero of these shifts is unsure by about that much, and those from the blank were mostly more negative than the measured ones. This layer's mean shift is negative from the blank and positive from the stack with no layer, so the calculation doesn't show which way it moves a threshold.", "threshold_shift_of_all_cells_V": {"mean": -0.066, "standard_error": 0.079, "cells": 108, "mean_from_the_stack_with_no_layer": 0.228}, "r2SCAN": {"vacuum_step_hafnia_less_silica_eV": -2.791, "slab_gap_eV": 0.243, "highest_filled_state_shares": {"Si": 0.04, "O": 0.95, "Hf": 0.0, "Tc": 0.0, "Ga": 0.01}, "lowest_empty_state_shares": {"Si": 0.0, "O": 0.48, "Hf": 0.03, "Tc": 0.49, "Ga": 0.0}, "threshold_shift_V": 1.165, "largest_force_left_eV_per_angstrom": 0.64, "dopants": {"Ga": {"effective_coordination_number": 3.8, "oxygen_bond_angstrom": 1.845, "share_of_its_oxygens_on_Si": 0.31, "share_of_its_oxygens_on_Hf": 0.69}, "Tc": {"effective_coordination_number": 4.08, "oxygen_bond_angstrom": 1.746, "share_of_its_oxygens_on_Si": 0.0, "share_of_its_oxygens_on_Hf": 0.61}}, "Si_O_Si_bridges": 45, "oxygens_on_one_Si": 6, "O_O_bonds": 0}, "structure_from_the_learned_potentials": {"cell_angstrom": [10.5, 10.5, 31.0], "elements": "Si Si O O Si O O Si O Si Si Si O O O O Si Si O O O O Si O O O O O Si O Si O O O O O Si O Si O Si O O O O O O O O O Si O Si Si Si Si O Si O O O O O Si Si O O O O O O Si O O O O O O Hf O O O O O Hf O O Hf O Hf O O Hf O O O Hf Hf O Hf Hf O O Hf O O O O Hf Hf O Hf Hf Hf O O O O Hf O O O O O O O Hf O Hf Hf O O Hf O O O O Hf Hf Hf O Hf O O O O O Tc Ga O O O O O O O Tc O O Ga O O Ga Tc O O O Tc O O O Ga", "tags": "1001111011100101110100101010010110101001110001111110100011100001001110101122122121122222211111211212222112122221212111122211111121222121212111221111111111111111111111111111", "positions_angstrom": [[6.766, 4.064, 13.685], [10.06, 7.42, 6.58], [2.42, 7.739, 7.718], [3.423, 7.96, 10.02], [5.862, 9.951, 12.446], [0.761, 3.581, 9.776], [8.736, 4.685, 10.474], [6.4, 3.985, 7.126], [4.341, 9.574, 12.471], [1.58, 1.616, 12.073], [6.907, 1.201, 14.86], [7.18, 6.887, 6.274], [9.618, 8.591, 7.632], [2.327, 0.96, 10.76], [2.889, 2.609, 8.642], [9.012, 9.655, 11.914], [1.135, 4.383, 11.184], [7.302, 4.322, 9.914], [6.654, 5.325, 6.184], [10.463, 4.966, 12.17], [2.307, 5.9, 5.923], [6.117, 7.909, 5.543], [5.002, 5.034, 11.384], [0.992, 3.598, 7.116], [4.127, 4.175, 10.304], [8.722, 7.001, 5.714], [8.765, 7.053, 11.531], [6.251, 1.048, 8.69], [8.091, 9.01, 7.996], [5.502, 4.153, 12.65], [3.432, 8.661, 8.568], [0.367, 9.86, 10.175], [5.078, 7.442, 21.892], [0.709, 1.144, 8.564], [6.293, 5.462, 10.478], [4.889, 4.062, 7.696], [8.966, 5.471, 11.868], [2.571, 5.163, 8.397], [4.986, 8.916, 6.168], [2.219, 4.726, 18.172], [9.72, 0.257, 10.977], [6.686, 8.595, 12.032], [0.806, 8.001, 5.676], [0.138, 6.085, 7.341], [6.625, 2.439, 6.545], [7.718, 7.704, 15.261], [6.221, 0.531, 11.285], [7.971, 4.969, 13.052], [10.472, 1.404, 11.827], [6.794, 2.89, 10.445], [2.863, 7.055, 11.287], [2.778, 10.134, 8.561], [8.088, 8.494, 11.234], [1.266, 2.675, 8.451], [3.678, 4.028, 8.762], [6.469, 0.862, 7.065], [4.2, 6.33, 11.898], [1.608, 0.197, 9.531], [6.239, 0.088, 13.901], [7.447, 4.266, 8.326], [7.717, 10.283, 7.009], [4.834, 8.659, 7.774], [3.55, 8.438, 5.481], [6.982, 1.321, 10.13], [1.484, 5.181, 7.171], [7.299, 7.582, 7.759], [1.866, 3.22, 12.104], [7.95, 8.993, 9.647], [8.586, 1.022, 10.074], [5.354, 0.035, 6.14], [2.231, 2.673, 20.114], [2.321, 7.546, 6.104], [2.19, 1.79, 17.541], [0.398, 6.348, 19.996], [3.679, 4.365, 25.468], [6.124, 7.86, 25.515], [3.378, 0.332, 19.467], [6.444, 6.108, 23.703], [7.561, 0.86, 23.983], [9.106, 5.992, 17.017], [3.723, 6.104, 23.507], [4.293, 10.22, 16.891], [7.681, 7.543, 21.844], [8.978, 9.607, 23.506], [7.561, 4.359, 23.989], [8.932, 7.86, 25.464], [3.678, 0.86, 25.458], [2.312, 7.857, 23.985], [6.119, 0.855, 25.508], [9.256, 6.115, 21.434], [0.809, 9.553, 20.179], [10.16, 0.816, 18.298], [1.263, 0.919, 19.451], [10.432, 4.417, 21.749], [8.925, 0.862, 25.46], [2.575, 3.863, 15.425], [6.752, 7.687, 20.112], [10.226, 6.107, 25.092], [3.042, 6.098, 20.116], [2.312, 4.359, 23.989], [4.977, 9.606, 25.087], [6.443, 2.61, 23.701], [1.198, 9.608, 23.705], [8.891, 4.177, 18.117], [8.453, 2.708, 16.973], [6.123, 4.355, 25.519], [6.947, 7.698, 17.949], [8.971, 2.613, 23.507], [4.974, 6.106, 25.095], [2.309, 0.86, 23.987], [3.722, 2.616, 23.508], [6.485, 4.272, 20.076], [7.564, 7.857, 23.988], [3.818, 2.507, 21.385], [1.193, 6.107, 23.698], [10.331, 3.563, 19.419], [10.434, 1.186, 21.084], [8.131, 9.452, 20.013], [9.222, 2.804, 21.304], [8.93, 4.365, 25.465], [3.725, 9.605, 23.502], [1.192, 2.608, 23.698], [7.941, 0.901, 21.776], [8.13, 5.856, 19.745], [2.65, 8.007, 21.761], [2.656, 4.464, 21.902], [3.848, 9.816, 21.322], [10.192, 7.941, 21.843], [10.224, 9.607, 25.094], [1.414, 4.563, 20.232], [0.874, 7.856, 25.515], [0.868, 0.86, 25.516], [4.974, 2.608, 25.094], [5.062, 2.762, 19.769], [0.872, 4.356, 25.515], [7.777, 4.358, 21.842], [3.681, 7.858, 25.457], [9.51, 9.842, 21.393], [10.223, 2.608, 25.092], [8.364, 0.872, 17.53], [1.815, 9.134, 17.607], [4.629, 1.434, 18.116], [6.448, 9.606, 23.695], [8.971, 6.11, 23.506], [5.066, 4.441, 21.696], [2.043, 0.72, 13.327], [6.312, 4.657, 15.121], [2.017, 3.491, 16.953], [1.167, 7.844, 20.696], [2.638, 8.951, 14.931], [5.981, 1.776, 16.135], [7.993, 2.913, 19.714], [9.302, 8.835, 17.169], [4.246, 3.199, 17.282], [8.117, 0.423, 15.632], [5.496, 9.243, 20.22], [8.27, 7.532, 16.822], [0.311, 3.691, 16.779], [7.243, 2.508, 13.927], [6.662, 0.318, 20.475], [3.865, 7.459, 16.944], [5.172, 0.866, 21.588], [5.88, 3.68, 16.55], [4.147, 6.038, 21.467], [5.486, 6.09, 19.941], [2.065, 8.018, 12.294], [1.939, 5.769, 10.878], [3.149, 8.933, 16.587], [6.556, 0.799, 18.646], [6.769, 4.416, 18.014], [2.61, 0.837, 21.903], [2.675, 9.531, 13.074]]}, "structure_after_r2SCAN": {"cell_angstrom": [10.5, 10.5, 31.0], "elements": "Si Si O O Si O O Si O Si Si Si O O O O Si Si O O O O Si O O O O O Si O Si O O O O O Si O Si O Si O O O O O O O O O Si O Si Si Si Si O Si O O O O O Si Si O O O O O O Si O O O O O O Hf O O O O O Hf O O Hf O Hf O O Hf O O O Hf Hf O Hf Hf O O Hf O O O O Hf Hf O Hf Hf Hf O O O O Hf O O O O O O O Hf O Hf Hf O O Hf O O O O Hf Hf Hf O Hf O O O O O Tc Ga O O O O O O O Tc O O Ga O O Ga Tc O O O Tc O O O Ga", "tags": "1001111011100101110100101010010110101001110001111110100011100001001110101122122121122222211111211212222112122221212111122211111121222121212111221111111111111111111111111111", "positions_angstrom": [[6.867, 4.137, 13.491], [10.06, 7.42, 6.58], [2.42, 7.739, 7.718], [3.419, 7.985, 10.033], [5.871, 10.018, 12.396], [0.785, 3.579, 9.788], [8.825, 4.868, 10.307], [6.4, 3.985, 7.126], [4.351, 9.628, 12.411], [1.598, 1.634, 12.063], [6.931, 1.33, 14.729], [7.18, 6.887, 6.274], [9.618, 8.591, 7.632], [2.339, 0.968, 10.759], [2.889, 2.609, 8.642], [9.001, 9.745, 11.917], [1.191, 4.392, 11.167], [7.37, 4.379, 9.896], [6.654, 5.325, 6.184], [10.512, 4.999, 12.123], [2.307, 5.9, 5.923], [6.117, 7.909, 5.543], [5.03, 5.057, 11.333], [0.992, 3.598, 7.116], [4.149, 4.176, 10.293], [8.722, 7.001, 5.714], [8.858, 7.166, 11.517], [6.251, 1.048, 8.69], [8.091, 9.01, 7.996], [5.53, 4.143, 12.574], [3.432, 8.661, 8.568], [0.388, 9.873, 10.2], [5.258, 8.058, 21.479], [0.709, 1.144, 8.564], [6.328, 5.494, 10.453], [4.889, 4.062, 7.696], [9.068, 5.576, 11.731], [2.571, 5.163, 8.397], [4.986, 8.916, 6.168], [2.367, 5.222, 17.628], [9.741, 0.301, 10.956], [6.71, 8.658, 12.041], [0.806, 8.001, 5.676], [0.138, 6.085, 7.341], [6.625, 2.439, 6.545], [8.2, 7.876, 14.751], [6.261, 0.597, 11.26], [8.041, 5.006, 12.833], [10.49, 1.448, 11.814], [6.929, 2.938, 10.467], [2.898, 7.069, 11.294], [2.778, 10.134, 8.561], [8.106, 8.569, 11.226], [1.266, 2.675, 8.451], [3.678, 4.028, 8.762], [6.469, 0.862, 7.065], [4.245, 6.346, 11.884], [1.618, 0.204, 9.526], [6.192, 0.206, 13.851], [7.447, 4.266, 8.326], [7.717, 10.283, 7.009], [4.834, 8.659, 7.774], [3.55, 8.438, 5.481], [7.028, 1.369, 10.093], [1.484, 5.181, 7.171], [7.299, 7.582, 7.759], [1.902, 3.236, 12.114], [7.943, 9.03, 9.645], [8.626, 1.043, 10.02], [5.354, 0.035, 6.14], [2.66, 3.264, 19.672], [2.321, 7.546, 6.104], [2.518, 2.199, 17.154], [0.715, 6.859, 19.48], [3.983, 4.936, 25.012], [6.428, 8.43, 25.059], [3.658, 0.812, 19.106], [6.748, 6.678, 23.247], [7.864, 1.431, 23.527], [9.434, 6.251, 16.642], [4.027, 6.675, 23.051], [4.571, 10.389, 16.768], [8.049, 8.29, 21.356], [9.281, 10.178, 23.05], [7.865, 4.93, 23.533], [9.235, 8.431, 25.008], [3.982, 1.431, 25.002], [2.616, 8.428, 23.529], [6.423, 1.426, 25.052], [9.604, 6.701, 20.984], [1.16, 10.146, 19.826], [10.552, 1.178, 17.918], [1.562, 1.524, 19.116], [10.751, 4.979, 21.227], [9.229, 1.433, 25.004], [2.922, 4.151, 15.002], [7.219, 8.288, 19.54], [10.529, 6.678, 24.636], [3.418, 6.682, 19.585], [2.616, 4.93, 23.533], [5.281, 10.176, 24.631], [6.746, 3.181, 23.245], [1.501, 10.179, 23.249], [9.226, 4.291, 17.591], [8.683, 2.749, 16.698], [6.427, 4.926, 25.063], [7.363, 8.187, 17.405], [9.275, 3.184, 23.051], [5.278, 6.677, 24.639], [2.613, 1.43, 23.532], [4.026, 3.186, 23.052], [6.839, 4.855, 19.654], [7.868, 8.428, 23.533], [4.176, 3.068, 20.962], [1.497, 6.678, 23.242], [10.75, 3.862, 18.96], [10.714, 1.702, 20.753], [8.587, 10.014, 19.31], [9.571, 3.346, 20.904], [9.233, 4.936, 25.009], [4.029, 10.176, 23.046], [1.496, 3.179, 23.242], [8.221, 1.374, 21.32], [8.429, 6.519, 19.371], [2.915, 8.471, 21.279], [2.949, 5.124, 21.417], [4.134, 10.334, 20.889], [10.582, 8.469, 21.323], [10.528, 10.178, 24.638], [1.716, 5.091, 19.7], [1.178, 8.426, 25.059], [1.172, 1.43, 25.06], [5.278, 3.179, 24.638], [5.487, 3.279, 19.433], [1.176, 4.926, 25.059], [8.091, 4.925, 21.41], [3.985, 8.429, 25.001], [9.809, 10.325, 20.915], [10.527, 3.179, 24.636], [8.685, 0.884, 17.342], [2.512, 8.802, 17.833], [4.882, 1.846, 17.719], [6.752, 10.177, 23.239], [9.275, 6.681, 23.05], [5.35, 5.056, 21.284], [2.041, 0.733, 13.328], [6.524, 4.919, 14.861], [2.271, 3.87, 16.505], [1.525, 8.388, 20.035], [2.777, 9.072, 15.001], [5.977, 2.079, 15.902], [8.35, 3.464, 19.342], [9.815, 9.069, 16.637], [4.457, 3.715, 17.096], [8.082, 0.501, 15.538], [5.878, 9.777, 19.888], [8.709, 7.815, 16.326], [0.558, 3.931, 16.247], [7.353, 2.601, 13.804], [6.868, 0.935, 20.121], [4.603, 7.619, 16.51], [5.43, 1.403, 21.244], [6.059, 4.084, 16.314], [4.427, 6.625, 21.002], [5.857, 6.708, 19.582], [2.117, 8.001, 12.357], [1.992, 5.778, 10.873], [3.604, 8.966, 16.511], [6.816, 1.275, 18.31], [7.148, 4.845, 17.623], [2.906, 1.404, 21.46], [2.703, 9.566, 13.04]]}, "run_times": ["melt and quench of 2 cells with the learned potential PET-MAD, 64 runs (172 atoms): 3,094 to 6,171 s each on 4 vCPUs (AMD EPYC, Intel Xeon).", "r²SCAN relaxation, 128 runs (172 atoms): 133 to 1,219 s each on 16 vCPUs (AMD EPYC, Intel Xeon).", "HSE06 single point, 4 runs (172 atoms): 680 to 1,584 s each on 16 vCPUs (AMD EPYC, Intel Xeon)."]}